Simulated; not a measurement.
{"formula": "Fe3V2P6O24Te", "space_group": "P1", "property": "refractive index and optical absorption", "method": {"name": "r²SCAN+U by independent particles, moved to HSE06's gap, without excitons, local fields, phonons or spin–orbit coupling", "program": "dft", "known_error": "Our tests don't cover a spectrum that fails its checks."}, "notes": ["HSE06 can hold up moments and open a false gap in a compound that is really a metal, as many with one d electron or a mixed valence are.", "The remaining notes are on the crystal's structure and ground state.", "In our tests on oxides, the gap in r²SCAN with a U missed measured ones by 0.5 eV on average, and was about as often too wide as too narrow.", "r²SCAN+U can choose the wrong magnetic order, or give one to a crystal that really has none.", "With a U, an order of the d orbitals can distort a crystal far more than it really does."], "caution": "Some of these results are doubtful; see the notes after them.", "structure": {"cell": {"a": 8.344, "b": 8.354, "c": 8.39, "alpha": 62.43, "beta": 62.47, "gamma": 62.59}, "sites": [["Fe", "1a", 0, 0, 0], ["Fe", "1a", 0.2081, 0.2082, 0.2054], ["Fe", "1a", 0.507, 0.5088, 0.5078], ["V", "1a", 0.3565, 0.3575, 0.3556], ["V", "1a", 0.857, 0.8583, 0.8544], ["P", "1a", 0.1086, 0.8036, 0.3995], ["P", "1a", 0.3005, 0.6074, 0.9238], ["P", "1a", 0.3994, 0.1102, 0.8009], ["P", "1a", 0.6066, 0.9247, 0.2982], ["P", "1a", 0.802, 0.4001, 0.1076], ["P", "1a", 0.9243, 0.3019, 0.6054], ["O", "1a", 0.0475, 0.8367, 0.2403], ["O", "1a", 0.1059, 0.7604, 0.917], ["O", "1a", 0.1208, 0.2773, 0.4489], ["O", "1a", 0.1682, 0.9646, 0.3663], ["O", "1a", 0.241, 0.0476, 0.8321], ["O", "1a", 0.2638, 0.6071, 0.4276], ["O", "1a", 0.2743, 0.4491, 0.1172], ["O", "1a", 0.364, 0.1695, 0.9619], ["O", "1a", 0.3824, 0.5359, 0.7568], ["O", "1a", 0.427, 0.2669, 0.6057], ["O", "1a", 0.435, 0.6833, 0.9253], ["O", "1a", 0.45, 0.1198, 0.2717], ["O", "1a", 0.5336, 0.7587, 0.375], ["O", "1a", 0.6005, 0.9448, 0.7879], ["O", "1a", 0.6045, 0.4263, 0.2631], ["O", "1a", 0.6814, 0.9228, 0.4347], ["O", "1a", 0.7597, 0.3812, 0.5305], ["O", "1a", 0.7614, 0.9183, 0.1047], ["O", "1a", 0.7897, 0.6016, 0.9427], ["O", "1a", 0.8351, 0.242, 0.0446], ["O", "1a", 0.9179, 0.1064, 0.7575], ["O", "1a", 0.922, 0.4368, 0.6823], ["O", "1a", 0.9419, 0.7911, 0.5993], ["O", "1a", 0.9619, 0.3647, 0.1694], ["Te", "1a", 0.7017, 0.7045, 0.7027]], "relaxed_in": "r²SCAN+U (U = 2.5 eV on Fe and 1 eV on V)", "starting_structure": "a calculated one from the Materials Project"}, "values": {"refractive_index_at_589_nm": null, "onset_of_direct_absorption_at_1_per_μm_eV": null}, "ground_state": {"method": "r²SCAN+U", "program": "dft", "energy_above_hull_meV_per_atom": 77, "magnetic_order": "antiferromagnetic", "kind_of_order_is_decided_in_this_method": false}, "notes_on_the_results": {"notes": ["The unshifted direct gap is under 0.15 eV. The dipoles grow as one over that gap, and a shift doesn't shrink them, so the absorption near the edge can be far too high. So none of the figures in these notes is given as a value.", "Optical spectrum by independent particles, in the DFT code with r²SCAN+U, without excitons, local fields, phonons or spin–orbit coupling. Every transition is moved up by 0.60 eV, which makes the least direct gap 0.65 eV, as in HSE06. That is also its band gap.", "The transition across r²SCAN+U's least direct gap is forbidden or nearly so: its Kane energy 2|p|²/m is under 0.01 eV. No transition at that point up to 3.0 eV higher has a mean Kane energy of 1 eV. But absorption is strong just above that gap, from transitions at other k-points, so this one doesn't describe the edge, which is given no Kane energy.", "Averaged over polarisations, absorption reaches 1 per μm (10⁴ cm⁻¹) at 0.65 eV, which is at the band gap of 0.65 eV, and 10 per μm at 0.65 eV. At 589 nm (2.10 eV) it is 1.6 per μm.", "Up to 8 eV, the mean ε₂, smoothed by 0.1 eV, has 7 peaks, of which the lowest in energy and the most prominent are 0.30 at 1.6 eV, 2.1 at 4.0 eV, 2.3 at 5.8 eV and 2.1 at 6.8 eV.", "With the ions held, the mean permittivity is 6.67 in the static limit, for a long-wave index of 2.58 and a birefringence of 1.631. At 589 nm the mean refractive index is 1.87 (1.66 at 40° from a, 1.93 at 6° from c and 2.00 at 57° from b), with a birefringence of 0.336. That photon's energy lies above the direct gap, so the index there is the real part of a complex one, and can change fast with the wavelength. The mean index rises by 0.0042 from 656 to 486 nm, for an Abbe number of 207.4, which doesn't count, since the crystal absorbs at or near those wavelengths.", "Sunlight (AM1.5G) offers 61.1 mA/cm² above the band gap of 0.65 eV, of which a film 500 nm thick on a mirror, with no reflection at its front, absorbs 29.9. With only the radiative loss of a perfect absorber with that gap, the film's efficiency would be 10.0%.", "The shift exceeds the gap that it corrects, so the strength of the absorption near the edge is uncertain. In a magnet one shift for all transitions is crude, and those within an ion's own shell, which colour many such crystals, are missing. If p, d or f levels of Te form a band edge, spin–orbit coupling mixes them, which can brighten a weak or forbidden transition, though not one that parity forbids.", "The remaining notes are on the crystal's structure and ground state.", "The crystal's structure is within 0.1 Å of space group R3.", "The crystal's relaxation began in space group R3 with 36 atoms in the primitive cell, and didn't keep that symmetry.", "The magnetic order is undecided, since the lowest states are too close to rank with confidence.", "The ground state's band edges weren't searched for again with spin–orbit coupling, so its gap with that may be too wide."]}, "run_times": {"this_property": ["HSE06 single point with band energies, 3 runs (72 atoms, 6 k-points, spin-polarised): from 4.1 min (bands at 6 k-points) to 7.2 min (bands at 7 k-points) on 32 vCPUs (AMD EPYC), summing to 16 min.", "PBEsol+U single point, 2 runs (72 atoms, 4 k-points, spin-polarised): 14 to 17 s each on 16 vCPUs (AMD EPYC).", "PBEsol+U search for the lowest filling of the orbitals (72 atoms, 4 k-points, spin-polarised, light settings): 8.1 min on 16 vCPUs (AMD EPYC).", "r²SCAN+U single point with independent-particle optics (72 atoms, 108 k-points, 509 bands, k·p interpolation between the k-points, spin-polarised): 12 min on 32 vCPUs (AMD EPYC).", "r²SCAN+U single point with independent-particle optics (72 atoms, 108 k-points, 1 k-point for the optics, 131 empty bands, spin-polarised): 26 min on 32 vCPUs (AMD EPYC).", "Together these used 31 vCPU-hours."]}}